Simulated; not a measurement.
{"formula": "Cr2N", "space_group": "P-31m", "property": "magnetic moments under pressure", "method": {"name": "r²SCAN, from cells of slightly less and more volume with the shape and atoms relaxed, at 0 K", "program": "dft", "known_error": "In our tests of r²SCAN on three strongly magnetic metals, the net moment's fall with pressure was within 12% of the measured one in two of them, but three times too small in YFe₂, and in 29 crystals whose d ln m/d ln V was 1 or more, another meta-GGA found no magnetic order in half, and typically differed by a factor of two in the rest."}, "notes": ["r²SCAN can give V, Cr or Mn moments that are too large, or that the real metal lacks, and may then make it far too soft. In one test, on ten metals in which a third or more of the atoms were of those elements and had at least 1 μB, three bulk moduli were 24 to 43% below the measured ones, and the rest within 18%.", "The remaining notes are on the crystal's structure and ground state.", "A real form can lie above another if it is made at high pressure or temperature. DFT can also misrank two forms, as r²SCAN puts rutile above anatase, and hcp Co above bcc.", "r²SCAN can give a metal moments that are too large, or that the real one lacks, and can choose the wrong order.", "r²SCAN puts the magnetic metals Cr, Fe and Co too low in energy beside many of their compounds, so this crystal's energy above the hull may be too high."], "caution": "The crystal's structure or ground state is in some doubt; see the notes after the results.", "structure": {"cell": {"a": 4.852, "c": 4.534}, "sites": [["Cr", "6k", 0.3352, 0, 0.2455], ["N", "1a", 0, 0, 0], ["N", "2d", "1/3", "2/3", 0.5]], "relaxed_in": "r²SCAN", "starting_structure": "a measured one from the Crystallography Open Database"}, "values": {"log_moment_slope_with_log_volume": 1.85, "hydrostatic_bulk_modulus_GPa": 178}, "measured": ["Measured: bulk modulus 275 GPa (powder, synchrotron X-ray diffraction in a diamond anvil cell).", "Measured: bulk modulus 275 GPa."], "ground_state": {"method": "r²SCAN", "program": "dft", "energy_above_hull_meV_per_atom": 138, "magnetic_order": "antiferromagnetic"}, "notes_on_the_results": {"notes": ["With 2% less and more volume (steps of 0.02 in ln V), and the shape and atoms relaxed, in the same magnetic order, the pressure changes by +3.73 and −3.37 GPa, which is a bulk modulus of 178 GPa. Each 1% of volume changes a by 0.36% and c by 0.28%.", "The integral of the spin density's size, which is 1.63 μB per atom, changes by −3.73% when squeezed and by +3.66% when stretched, so d ln m/d ln V is 1.85.", "The remaining notes are on the crystal's structure and ground state.", "Another structure of this formula, one built by analogy with a form of Mn₂N, in space group Pbcn, lies 11 meV per atom below the crystal.", "In its magnetic order, a distortion strains the crystal by up to 1.1% and shifts atoms by up to 0.08 Å, which is averaged out in the structure that is given."]}, "run_times": {"this_property": ["r²SCAN relaxation in a fixed cell, 7 runs (18 atoms, 480 k-points, spin-polarised): from 44 s (1 step) to 5.5 min (4 steps) on 16 vCPUs, summing to 15 min."]}}